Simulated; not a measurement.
{"formula": "Au2Ge2Bi", "space_group": "I4/mmm", "property": "optical response and colour of a metal", "method": {"name": "r²SCAN", "program": "dft", "known_error": "In our tests on 21 metals, its reflectance near 633 nm missed the measured one by 4 percentage points in the median, but by 19 to 28 in copper, TiN and AuAl₂, and in an earlier test by 38 in VN."}, "notes": ["The spectrum is that of independent particles, without local fields or spin–orbit coupling. The free electrons' damping isn't calculated, but taken as 0.1 eV. The transitions between bands are smeared by 0.1 eV, and their lifetimes, which would smooth peaks and dips, are left out.", "A reflectance is a flat surface's at normal incidence, and the colour is that of its mirror reflection in daylight. They and ε are means over polarisations. The film is free-standing and has that mean ε, and the sunlight is AM1.5G. The sphere is far smaller than the wavelength, and a value for a range is a mean over photon energy. The dip is the lowest clear local minimum from 390 to 750 nm, and its place is only rough.", "r²SCAN puts the filled d bands of Au too high, so any transitions from them begin too low, in a true metal by some tenths of an eV.", "The lowest plasmon is taken as the first energy at which ε₁ rises through zero with an ε₂ under 2, or under 5 if that zero is sharp. The strongest peak of energy loss can lie far higher. Over 8 eV ε₁ often grazes zero, so the plasmon can be many eV wide, and another zero could have counted. Its energy hasn't been tested against measurement."], "structure": {"cell": {"a": 4.173, "c": 12.23}, "sites": [["Au", "4e", 0, 0, 0.3883], ["Ge", "4d", 0, 0.5, 0.25], ["Bi", "2a", 0, 0, 0]], "relaxed_in": "r²SCAN", "starting_structure": "a calculated one from the Alexandria database"}, "values": {"unscreened_plasma_energy_of_free_electrons_eV": 5.89, "least_unscreened_plasma_energy_over_polarisations_eV": 4.01, "polarisation_of_plasmon_and_onset": "across c", "lowest_plasmon_eV": 14.51, "interband_onset_eV": null, "reflectance_percent": {"450 nm": 74, "550 nm": 76, "633 nm": 72, "650 nm": 71}, "permittivity_at_633_nm": {"ε1": -17, "ε2": 38}, "dip_in_reflectance": {"wavelength_nm": 670, "reflectance_percent": 71}, "interband_ε2": {"0.5 eV": 96, "0.75 eV": 80, "1 eV": 70, "1.25 eV": 61, "1.5 eV": 38, "2 eV": 37, "3 eV": 11, "5 eV": 5.7}, "plasmonic_quality_−ε1/ε2_at_633_nm": 0.44, "colour_CIELAB": {"L*": 90, "a*": -2, "b*": 1, "C*": 3}, "sunlight_absorbed_by_an_opaque_piece_percent": 25, "daylight_through_a_10_nm_film_percent": 12, "width_of_hyperbolic_range_eV": 0.0, "absorption_of_a_small_sphere_in_water_um2_per_um3": {"400 to 700 nm": 9.0, "700 to 1350 nm": 2.6}, "mean_interband_ε2_from_800_to_2500_nm": 68}, "ground_state": {"method": "r²SCAN", "program": "dft", "energy_above_hull_meV_per_atom": 172, "magnetic_order": "none"}, "notes_on_the_results": {"notes": ["The free electrons' plasma energy is 5.89 eV (6.6 across c and 4.0 along c). The plasmon is given for light polarised across c, where the crystal conducts best. With the transitions between bands, the lowest plasmon lies at 14.51 eV, where that polarisation's ε₁ rises through zero and ε₂, with the free electrons' part, is 0.82.", "For light polarised across c, the ε₂ of the transitions between bands is already over 1 at 0.3 eV, the lowest energy that is looked at, so no onset is given. A clear window, in which it stays under 1 just above the plasmon, is looked for only where the plasmon lies under 5 eV.", "At 633 nm, depending on the polarisation, it reflects 75% across c and 66% along c, a contrast of 9 points.", "The absorption of a small sphere of it in water has no strong, clear peak between 0.5 and 5 eV, but rises to 92 μm² per μm³ by 5 eV. The sphere's plasmon needs ε₁ near −3.5 and a small ε₂.", "From 1.52 eV to 1.88 eV, ε₁ is negative for one polarisation and positive for another. But to count as hyperbolic it has to be larger in size than ε₂ in both, and no such range is 0.05 eV wide. Within that stretch it comes nearest at 1.68 eV, where ε is −25 + 36i across c and 2.7 + 37i along c."]}, "run_times": {"this_property": ["r²SCAN single point with independent-particle optics (5 atoms, 576 k-points, 73 bands, k·p interpolation between the k-points): 40 s on 4 vCPUs (AMD EPYC)."]}}